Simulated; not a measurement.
{"formula": "Zr2RuPd", "space_group": "P4/mmm", "property": "electric field gradients and quadrupole couplings", "method": {"name": "r²SCAN", "program": "dft", "known_error": "In our tests on 74 crystals, 83 quadrupole couplings of various elements lay typically 10% from the measured ones, and within 25% four times in five, though small ones can be far off."}, "caution": "Some of these results are doubtful; see the notes after them.", "values": {"sites": null}, "structure": {"cell": {"a": 3.249, "c": 6.801}, "sites": [["Zr", "2g", 0, 0, 0.2409], ["Ru", "1c", 0.5, 0.5, 0], ["Pd", "1d", 0.5, 0.5, 0.5]], "relaxed_in": "r²SCAN", "starting_structure": "a calculated one from the Alexandria database"}, "ground_state": {"method": "r²SCAN", "program": "dft", "energy_above_hull_meV_per_atom": 62, "magnetic_order": "none"}, "notes_on_the_results": {"notes": ["The gradients are for atoms at rest. Vzz is the tensor's principal value of largest size, in 10²¹ V/m², and η its asymmetry. C_Q is the size of eQVzz/h, for ¹⁰⁵Pd, which has spin 5/2 and Q = +660 mb (Stone, IAEA, INDC(NDS)-0833, 2021). None is given as a value, since a gradient at Pd didn't settle.", "The gradient at Pd didn't settle, since its Vzz of about +0.39 changes by 0.11 on a coarser mesh of k-points.", "Vzz at other sites: Zr −0.29, Ru +2.46.", "At another element's site that isn't called unsure, a coarser mesh of k-points may change the gradient by up to a quarter, or by 0.04 × 10²¹ V/m² where it is small."]}, "run_times": {"this_property": ["r²SCAN single point with electric field gradients (4 atoms, 13,750 k-points): 16 s on 16 vCPUs (AMD EPYC).", "r²SCAN single point with electric field gradients (4 atoms, 5,408 k-points): 20 s on 4 vCPUs (AMD EPYC).", "Together these used 5.6 vCPU-minutes."]}}